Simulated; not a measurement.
{"formula": "LuVO4", "space_group": "I4_1/a", "property": "band gap under pressure", "method": {"name": "r²SCAN, from cells of slightly less and more volume with the shape and atoms relaxed, at 0 K", "program": "dft", "known_error": "In our tests of r²SCAN on nine mostly stiff crystals without moments, the gap's dE/d ln V was on average 1.0 eV from the measured one and its dE/dP 7 meV per GPa, though a soft crystal's error per GPa can be many times that."}, "notes": ["The remaining notes are on the crystal's structure and ground state.", "A real form can lie above another if it is made at high pressure or temperature. DFT can also misrank two forms, as r²SCAN puts rutile above anatase, and hcp Co above bcc.", "In our tests on thirteen oxides of pentavalent V, the gap in r²SCAN was from 13% narrower than the measured one to 30% wider, and more often wider."], "caution": "Some of these results are doubtful; see the notes after them.", "values": {"gap_slope_with_pressure_meV_per_GPa": 2.1, "gap_slope_with_log_volume_eV": -0.34, "least_direct_gap_slope_with_log_volume_eV": -0.34, "hydrostatic_bulk_modulus_GPa": 165}, "measured": ["Measured on LuVO4 (I41/amd): bulk modulus 147 GPa (powder, high-pressure X-ray diffraction in methanol-ethanol).", "Measured on LuVO4 (I41/amd): pressure slope of the gap 18.9 meV/GPa (by optical absorption, on a single crystal)."], "structure": {"origin_choice": 2, "cell": {"a": 4.97, "c": 10.991}, "sites": [["Lu", "4a", 0, 0.25, 0.125], ["V", "4b", 0, 0.25, 0.625], ["O", "16f", 0.1502, 0.006, 0.2938]], "relaxed_in": "r²SCAN", "starting_structure": "a calculated one from the Materials Project"}, "ground_state": {"method": "r²SCAN", "program": "dft", "energy_above_hull_meV_per_atom": 21, "band_gap_eV": 2.94, "magnetic_order": "none"}, "notes_on_the_results": {"notes": ["With 2% less and more volume (steps of 0.02 in ln V), and the shape and atoms relaxed, the pressure changes by +3.44 and −3.14 GPa, which is a bulk modulus of 165 GPa. Each 1% of volume changes a by 0.28% and c by 0.44%.", "The r²SCAN gap changes by +7 meV when squeezed and by −7 meV when stretched, so dE/d ln V is −0.34 eV and dE/dP is 2.1 meV per GPa.", "The gap stays direct, so the least direct gap has nearly the same slope.", "A slope of under 1 eV in the volume is within the method's error, so even its sign is unsure.", "The remaining notes are on the crystal's structure and ground state.", "The crystal's relaxation began in space group C2/c with 12 atoms in the primitive cell, and ended within 0.03 Å of the higher symmetry of space group I4_1/a.", "The crystal lies 21 meV per atom above another structure of this formula, a measured one (COD 9013518) in space group I4_1/amd."]}, "run_times": {"this_property": ["r²SCAN relaxation in a fixed cell, 5 runs (12 atoms, 288 k-points): from 6 s (1 step) to 20 s (5 steps) on 16 vCPUs (Intel Xeon), summing to 71 s.", "r²SCAN single point with band energies, 3 runs (12 atoms, 75 k-points): from 14 s to 15 s (both of those: bands at 24 k-points) on 4 vCPUs (Intel Xeon), summing to 44 s.", "Together these used 22 vCPU-minutes."]}}